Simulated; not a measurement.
{"formula": "MgPdZn2", "space_group": "Pmmn", "property": "Bader charges", "method": {"name": "r²SCAN, with Bader's analysis of the density", "program": "our DFT code", "known_error": "In our tests on over 100 crystals, our DFT code's and VASP's mean charges of an element differed by 0.01 e in the median, and by about 0.3 e at most, in perchlorates, where our DFT code's match a calculation with all the electrons."}, "notes": ["A Bader charge is not an oxidation state: in a salt it's usually smaller, and in an alloy it also counts how the atoms share the space.", "Our own script averages the atoms' charges, and gives any maximum of the density on a bond between two like atoms of a non-metal or metalloid to those atoms.", "Electrons between the atoms, as in an electride, count as an atom's unless the density has a maximum there."], "caution": "The crystal's structure or ground state is in some doubt; see the notes after the results.", "structure": {"origin_choice": 2, "cell": {"a": 4.463, "b": 5.447, "c": 4.906}, "sites": [["Mg", "2a", 0.25, 0.25, 0.1367], ["Pd", "2b", 0.25, 0.75, 0.1737], ["Zn", "4e", 0.25, 0.5044, 0.6518]], "relaxed_in": "r²SCAN", "starting_structure": "a calculated one from the Open Quantum Materials Database"}, "values": {"mean_charges_e": {"Mg": 1.59, "Pd": -1.23, "Zn": -0.18}, "mean_basin_volumes_Å3": {"Mg": 5.5, "Pd": 22.2, "Zn": 16.0}}, "ground_state": {"method": "r²SCAN", "program": "our DFT code", "energy_above_hull_meV_per_atom": 36, "magnetic_order": "none"}, "notes_on_the_results": {"notes": ["The remaining notes are on the crystal's structure and ground state.", "Another structure of this formula, one from OQMD in space group I4/mmm, lies 16 meV per atom below the crystal."]}, "run_times": {"this_property": ["Our DFT code, r²SCAN single point with Bader charges (8 atoms, 756 k-points): 26 s on 4 vCPUs (AMD EPYC)."]}}